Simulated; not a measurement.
{"material": "amorphous SiO₂/largely crystalline HfO₂ with an oxide layer of 75% V and 25% Be", "family": "dipole layers between amorphous silica and largely crystalline hafnia", "design": {"dopant": "Be", "codopant": "V", "share": 75}, "added_cations_1e14_per_cm2": {"Be": 1.81, "V": 5.44}, "method": "Learned potentials made this structure. NEP89 quenched the two films, and PET-MAD relaxed them, and then, with every mass set to 25 u, melted the middle of the stack at 5000 K, held it at 3200 K for 4.5 ps, cooled it to 1400 K in 9 ps and then to 100 K, and relaxed it. r²SCAN at 500 eV (PAW, Γ point, dipole correction) then relaxed it for up to 12 steps, towards 0.12 eV/Å. Atoms tagged 0 stayed where the potentials put them, and those tagged 2 moved as one body. The undoped stacks' and crystalline oxides' values were calculated beforehand in the DFT code, with the same PAW files. A threshold shift is the vacuum step of a blank, which is the same stack with a layer of HfO₂, less this stack's.", "check_against_measurements": "This method missed its check: for six elements, differences between mean shifts were 0.32 V off, where 0.25 was allowed and predicting no change gives 0.44. That supports a large change's direction, and not its size. The other quantities are unchecked. No measured shift was compared for Be. No measured shift was compared for V.", "limits": "There is no silicon channel, gate metal or fixed charge, and the layer was put at the interface by hand. The potentials have no explicit long-range electrostatics. PET-MAD's energies favour large dipoles more than r²SCAN's do, so it probably exaggerates differences between layers. The slab's free faces can set its gap. The melt's height is fixed by an assumed volume for each oxide, which the added thickness mostly repeats.", "note": "This is one small glass. Its step scatters from glass to glass by 0.6 to 1.2 V, depending on the layer, so only the mean of many is a prediction. A state's shares are as the DFT code divides it among the atoms, and another division would give other shares.", "zero_of_the_shifts": "The blank only adds HfO₂ to HfO₂, which should shift nothing, yet its vacuum step lies 0.26 ± 0.05 V from that of the stack with no layer, for an unknown cause. So the zero of these shifts is unsure by about that much, and those from the blank were mostly more negative than the measured ones.", "threshold_shift_of_all_cells_V": {"mean": 0.0, "standard_error": 0.072, "cells": 127, "mean_from_the_stack_with_no_layer": 0.265}, "r2SCAN": {"vacuum_step_hafnia_less_silica_eV": -1.227, "slab_gap_eV": 1.446, "highest_filled_state_shares": {"O": 0.93, "Si": 0.0, "Hf": 0.05, "V": 0.01, "Be": 0.01}, "lowest_empty_state_shares": {"O": 0.23, "Si": 0.0, "Hf": 0.02, "V": 0.75, "Be": 0.0}, "threshold_shift_V": -0.138, "largest_force_left_eV_per_angstrom": 0.076, "dopants": {"Be": {"effective_coordination_number": 2.89, "oxygen_bond_angstrom": 1.563, "share_of_its_oxygens_on_Si": 0.33, "share_of_its_oxygens_on_Hf": 0.5}, "V": {"effective_coordination_number": 3.91, "oxygen_bond_angstrom": 1.714, "share_of_its_oxygens_on_Si": 0.32, "share_of_its_oxygens_on_Hf": 0.36}}, "Si_O_Si_bridges": 43, "oxygens_on_one_Si": 10, "O_O_bonds": 0}, "structure_from_the_learned_potentials": {"cell_angstrom": [10.5, 10.5, 30.0], "elements": "O O O O O Si Si O Si Si Si Si O O O O O O Si O O O Si O Si Si O Si Si O O O O O O Si O O O O Si O O O O Si Si Si O O O Si Si Si O O O O O O O Si O O O Si O O Si Si O O Hf O O O Hf Hf O O O O Hf O O Hf O O Hf O Hf O O O Hf O O O O O Hf Hf O O O O O O O Hf O O O O O O O Hf Hf Hf Hf O O O O O Hf O O Hf Hf O O Hf Hf O O Hf Hf O Hf Hf O O O O V V O O O O O O O Be O V V O O O O V O V O Be O", "tags": "0001110111010010110000111011001110100011000101001010110000100111100011111221121121211121112222111222211222222112111211222111222222121121121112211111111111111111111111111", "positions_angstrom": [[0.65, 7.372, 8.926], [7.923, 1.244, 9.155], [8.606, 9.774, 6.142], [0.878, 2.611, 14.957], [1.912, 0.803, 11.804], [7.962, 6.705, 10.308], [7.054, 9.508, 6.585], [6.718, 6.856, 11.324], [7.976, 2.848, 9.506], [6.107, 6.537, 12.782], [3.577, 5.791, 7.517], [2.142, 10.49, 13.22], [9.646, 9.429, 8.45], [1.666, 3.479, 5.59], [8.931, 7.991, 10.412], [0.365, 2.667, 7.688], [0.065, 4.046, 12.685], [0.994, 5.348, 10.719], [6.63, 6.561, 7.32], [2.725, 1.775, 7.212], [2.504, 6.864, 6.918], [7.392, 6.573, 8.765], [10.211, 3.097, 13.927], [9.935, 0.591, 10.898], [9.039, 1.639, 11.703], [6.426, 0.661, 8.893], [5.597, 0.62, 10.276], [10.285, 5.355, 11.779], [10.016, 9.482, 6.882], [9.395, 3.806, 5.818], [9.092, 2.936, 10.68], [8.899, 5.506, 10.92], [2.846, 0.786, 14.385], [0.58, 0.2, 6.699], [7.483, 1.258, 11.968], [1.262, 1.297, 7.702], [8.175, 3.65, 8.131], [7.003, 2.709, 5.891], [6.541, 3.091, 10.295], [3.01, 7.004, 11.167], [0.353, 3.848, 6.542], [1.536, 0.612, 9.13], [5.041, 6.431, 7.609], [3.377, 3.736, 13.841], [3.737, 4.37, 6.771], [3.242, 7.62, 12.657], [5.783, 1.675, 6.2], [3.136, 2.977, 6.206], [9.634, 1.793, 13.184], [4.432, 2.27, 5.473], [3.389, 4.621, 16.249], [7.929, 3.869, 6.544], [2.566, 5.59, 10.513], [0.982, 0.23, 10.618], [6.676, 9.743, 8.158], [6.801, 7.912, 6.415], [5.627, 1.62, 7.835], [6.175, 0.134, 5.759], [4.8, 7.432, 13.013], [0.434, 5.36, 7.158], [0.163, 8.031, 6.465], [10.244, 8.494, 9.637], [0.855, 9.118, 10.628], [3.407, 6.888, 17.276], [8.658, 9.306, 18.685], [0.928, 6.899, 7.371], [2.892, 5.455, 8.949], [7.207, 5.324, 6.433], [6.13, 1.804, 11.268], [0.844, 6.532, 14.246], [3.436, 4.407, 11.23], [2.95, 9.178, 12.758], [3.088, 2.495, 18.971], [1.522, 0.175, 22.514], [10.266, 8.28, 24.524], [6.851, 4.104, 20.226], [6.833, 7.792, 19.189], [3.269, 1.592, 22.997], [3.373, 9.302, 20.508], [10.215, 1.248, 20.917], [6.77, 0.222, 24.469], [10.186, 4.129, 20.302], [10.267, 6.84, 23.0], [3.324, 6.556, 20.765], [0.646, 10.039, 13.749], [8.618, 5.247, 20.472], [5.018, 7.955, 22.71], [5.201, 6.533, 18.914], [1.495, 0.019, 20.381], [2.36, 6.81, 13.741], [5.018, 9.428, 24.099], [8.529, 5.426, 22.514], [3.268, 0.222, 24.47], [8.515, 7.952, 22.712], [1.433, 3.927, 16.571], [1.559, 1.304, 18.959], [10.263, 6.614, 20.928], [6.764, 8.281, 24.527], [5.018, 2.706, 22.707], [6.77, 5.471, 24.469], [5.018, 4.177, 24.097], [1.46, 5.056, 20.338], [10.407, 6.534, 12.897], [10.271, 5.471, 24.474], [3.268, 5.473, 24.472], [3.269, 8.282, 24.525], [8.529, 0.175, 22.514], [1.521, 5.425, 22.515], [10.27, 0.22, 24.472], [10.318, 7.883, 19.302], [5.671, 5.826, 16.082], [8.519, 2.703, 22.712], [5.075, 9.087, 18.493], [8.224, 1.294, 18.685], [8.944, 3.783, 14.768], [1.518, 7.953, 22.713], [0.262, 7.732, 15.18], [3.138, 7.816, 19.115], [3.267, 6.842, 22.999], [6.766, 6.842, 23.0], [1.519, 9.427, 24.099], [4.803, 4.053, 18.495], [7.228, 3.52, 17.27], [9.97, 3.701, 17.298], [5.023, 0.179, 22.514], [10.27, 3.03, 24.521], [8.519, 9.426, 24.099], [6.767, 3.032, 24.523], [1.521, 2.703, 22.71], [1.521, 4.176, 24.099], [8.607, 0.126, 20.451], [3.271, 3.031, 24.524], [1.393, 6.596, 19.018], [4.952, 5.168, 20.403], [6.768, 1.593, 22.998], [10.215, 9.277, 20.69], [6.764, 1.4, 20.789], [8.522, 4.177, 24.099], [5.006, 10.476, 20.354], [6.779, 9.332, 20.485], [6.547, 2.591, 18.97], [10.27, 1.59, 22.997], [5.02, 5.428, 22.513], [3.272, 3.967, 20.573], [1.878, 4.113, 18.527], [4.944, 1.398, 18.82], [8.408, 0.09, 17.333], [8.663, 3.198, 16.395], [0.834, 5.267, 15.21], [6.762, 6.596, 20.884], [5.268, 8.579, 15.75], [8.588, 9.207, 14.281], [9.877, 9.924, 16.545], [6.838, 10.305, 16.877], [8.715, 1.524, 16.184], [2.258, 1.75, 15.35], [5.009, 2.213, 12.332], [10.049, 9.298, 14.888], [4.348, 3.84, 12.606], [3.317, 1.305, 20.837], [1.492, 9.039, 18.844], [7.337, 7.656, 16.978], [8.595, 6.664, 19.008], [6.41, 7.349, 15.635], [2.608, 2.276, 16.763], [4.376, 5.491, 17.208], [7.086, 6.924, 14.043], [5.535, 9.411, 17.053], [5.687, 4.968, 12.893]]}, "structure_after_r2SCAN": {"cell_angstrom": [10.5, 10.5, 30.0], "elements": "O O O O O Si Si O Si Si Si Si O O O O O O Si O O O Si O Si Si O Si Si O O O O O O Si O O O O Si O O O O Si Si Si O O O Si Si Si O O O O O O O Si O O O Si O O Si Si O O Hf O O O Hf Hf O O O O Hf O O Hf O O Hf O Hf O O O Hf O O O O O Hf Hf O O O O O O O Hf O O O O O O O Hf Hf Hf Hf O O O O O Hf O O Hf Hf O O Hf Hf O O Hf Hf O Hf Hf O O O O V V O O O O O O O Be O V V O O O O V O V O Be O", "tags": "0001110111010010110000111011001110100011000101001010110000100111100011111221121121211121112222111222211222222112111211222111222222121121121112211111111111111111111111111", "positions_angstrom": [[0.65, 7.372, 8.926], [7.923, 1.244, 9.155], [8.606, 9.774, 6.142], [0.868, 2.808, 14.91], [1.935, 0.895, 11.757], [7.962, 6.722, 10.291], [7.054, 9.508, 6.585], [6.726, 6.878, 11.319], [7.985, 2.848, 9.501], [6.117, 6.605, 12.786], [3.577, 5.791, 7.517], [2.27, 10.647, 13.185], [9.646, 9.429, 8.45], [1.666, 3.479, 5.59], [8.938, 7.999, 10.412], [0.365, 2.667, 7.688], [0.09, 4.092, 12.594], [1.041, 5.374, 10.686], [6.63, 6.561, 7.32], [2.725, 1.775, 7.212], [2.504, 6.864, 6.918], [7.392, 6.573, 8.765], [10.191, 3.222, 13.87], [9.939, 0.604, 10.95], [9.03, 1.663, 11.725], [6.426, 0.661, 8.893], [5.604, 0.642, 10.283], [10.284, 5.382, 11.682], [10.016, 9.482, 6.882], [9.395, 3.806, 5.818], [9.096, 2.936, 10.676], [8.906, 5.492, 10.809], [2.911, 1.044, 14.316], [0.58, 0.2, 6.699], [7.466, 1.316, 11.986], [1.262, 1.297, 7.702], [8.175, 3.65, 8.131], [7.003, 2.709, 5.891], [6.548, 3.114, 10.274], [2.952, 7.17, 11.103], [0.353, 3.848, 6.542], [1.536, 0.612, 9.13], [5.041, 6.431, 7.609], [3.466, 3.848, 13.888], [3.737, 4.37, 6.771], [3.219, 7.789, 12.592], [5.783, 1.675, 6.2], [3.136, 2.977, 6.206], [9.616, 1.87, 13.21], [4.432, 2.27, 5.473], [3.28, 5.014, 16.151], [7.929, 3.869, 6.544], [2.596, 5.703, 10.507], [0.981, 0.26, 10.623], [6.676, 9.743, 8.158], [6.801, 7.912, 6.415], [5.627, 1.62, 7.835], [6.175, 0.134, 5.759], [4.718, 7.358, 12.994], [0.434, 5.36, 7.158], [0.163, 8.031, 6.465], [10.252, 8.504, 9.64], [0.85, 9.147, 10.639], [3.315, 7.29, 17.186], [8.53, 9.707, 18.569], [0.928, 6.899, 7.371], [2.892, 5.455, 8.949], [7.207, 5.324, 6.433], [6.124, 1.846, 11.258], [0.699, 6.744, 14.118], [3.549, 4.637, 11.315], [3.161, 9.383, 12.696], [3.024, 2.892, 18.888], [1.418, 0.603, 22.4], [10.163, 8.708, 24.41], [6.772, 4.53, 20.091], [6.721, 8.197, 19.07], [3.166, 2.019, 22.884], [3.266, 9.732, 20.401], [10.103, 1.676, 20.792], [6.667, 0.65, 24.355], [10.091, 4.564, 20.172], [10.164, 7.268, 22.887], [3.239, 6.987, 20.64], [0.823, 10.116, 13.763], [8.52, 5.671, 20.363], [4.914, 8.383, 22.596], [5.132, 6.905, 18.781], [1.376, 0.448, 20.263], [2.193, 7.169, 13.668], [4.915, 9.856, 23.985], [8.426, 5.854, 22.401], [3.165, 0.65, 24.356], [8.412, 8.38, 22.599], [1.387, 4.202, 16.477], [1.461, 1.733, 18.843], [10.158, 7.042, 20.815], [6.661, 8.709, 24.413], [4.915, 3.134, 22.593], [6.666, 5.899, 24.356], [4.915, 4.605, 23.984], [1.367, 5.477, 20.221], [10.32, 6.601, 12.75], [10.168, 5.899, 24.36], [3.165, 5.901, 24.358], [3.166, 8.71, 24.411], [8.426, 0.603, 22.401], [1.417, 5.853, 22.401], [10.167, 0.648, 24.358], [10.21, 8.295, 19.189], [5.553, 6.195, 15.997], [8.415, 3.131, 22.598], [4.933, 9.473, 18.362], [8.08, 1.667, 18.562], [8.917, 3.994, 14.62], [1.414, 8.381, 22.6], [-0.067, 7.876, 15.001], [3.025, 8.256, 19.002], [3.164, 7.27, 22.885], [6.663, 7.27, 22.887], [1.415, 9.855, 23.986], [4.709, 4.445, 18.398], [7.15, 3.88, 17.123], [9.893, 4.065, 17.182], [4.92, 0.607, 22.4], [10.167, 3.458, 24.408], [8.416, 9.854, 23.986], [6.663, 3.46, 24.409], [1.418, 3.131, 22.596], [1.418, 4.604, 23.985], [8.5, 0.559, 20.331], [3.167, 3.459, 24.41], [1.289, 7.016, 18.905], [4.861, 5.587, 20.3], [6.664, 2.021, 22.885], [10.098, 9.7, 20.563], [6.662, 1.832, 20.685], [8.418, 4.605, 23.985], [4.904, 10.889, 20.25], [6.66, 9.754, 20.352], [6.459, 2.997, 18.855], [10.166, 2.018, 22.884], [4.916, 5.856, 22.399], [3.179, 4.394, 20.479], [1.797, 4.508, 18.415], [4.864, 1.796, 18.716], [8.262, 0.423, 17.192], [8.597, 3.541, 16.286], [0.78, 5.48, 15.074], [6.66, 7.026, 20.771], [5.148, 8.938, 15.607], [8.642, 9.554, 13.786], [9.577, 10.103, 16.31], [6.687, 10.69, 16.744], [8.69, 1.852, 16.129], [2.314, 2.041, 15.26], [4.995, 2.308, 12.303], [9.955, 9.52, 14.665], [4.434, 3.953, 12.647], [3.217, 1.735, 20.726], [1.381, 9.466, 18.735], [7.229, 8.04, 16.849], [8.488, 7.08, 18.891], [6.294, 7.702, 15.529], [2.639, 2.616, 16.67], [4.261, 5.876, 17.126], [7.057, 7.192, 13.995], [5.383, 9.783, 16.914], [5.828, 5.007, 12.976]]}, "run_times": ["melt and quench of 2 cells with the learned potential PET-MAD, 64 runs (169 atoms): 3,076 to 5,686 s each on 4 vCPUs (AMD EPYC, Intel Xeon).", "r²SCAN relaxation, 127 runs (169 atoms): 107 to 1,197 s each on 16 vCPUs (AMD EPYC, Intel Xeon).", "HSE06 single point, 4 runs (169 atoms): 589 to 665 s each on 16 vCPUs (AMD EPYC)."]}